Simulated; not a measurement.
{"formula": "CrNi9Si2", "space_group": "P4/mmm", "property": "plasma frequency and Fermi velocity", "method": {"name": "r²SCAN", "program": "The DFT code and BoltzTraP2 26.3.1", "known_error": "In our tests on 28 metals, its plasma frequencies missed the measured ones by 13% in the median and were mostly too high, most of all in the magnets Fe and FeSn, at 1.7 and 2.6 times the measured."}, "notes": ["BoltzTraP2 interpolated the bands from 980 irreducible k-points. The sums over the Fermi surface are at 300 K, without spin–orbit coupling. The plasma frequency is Drude's, unscreened. All electrons are taken to have one mean free path λ, which isn't calculated. Correlations that make electrons heavier are left out.", "These are the figures of the magnetic order that is given, and can change much with that order.", "The remaining notes are on the crystal's structure and ground state.", "r²SCAN puts the magnetic metals Cr, Fe and Co too low in energy beside many of their compounds, so one that has been made can seem unstable, most of all where that element is among its competing phases.", "r²SCAN can give a metal moments that are too large, or that the real one lacks, and can choose the wrong order."], "caution": "The crystal's structure or ground state is in some doubt; see the notes after the results.", "structure": {"cell": {"a": 3.487, "c": 10.431}, "sites": [["Cr", "1a", 0, 0, 0], ["Ni", "1c", 0.5, 0.5, 0], ["Ni", "2e", 0, 0.5, 0.5], ["Ni", "2h", 0.5, 0.5, 0.3357], ["Ni", "4i", 0, 0.5, 0.1705], ["Si", "2g", 0, 0, 0.3349]], "relaxed_in": "r²SCAN", "starting_structure": "a calculated one, made by putting other elements into a structure from the Materials Project or the Crystallography Open Database and relaxing it with the learned potential PET-OMat"}, "values": {"plasma_frequency_eV": 2.24, "rms_fermi_velocity_1e5_m_per_s": 1.81, "resistivity_times_mean_free_path_1e-16_ohm_m2": 20.6, "lowest_plasma_frequency_eV": 1.92, "highest_plasma_frequency_eV": 2.38, "resistivity_times_mean_free_path_along_best_axis_1e-16_ohm_m2": 18.3, "resistivity_times_mean_free_path_along_worst_axis_1e-16_ohm_m2": 27.4, "spin_polarisation_of_current_percent": 16}, "ground_state": {"method": "r²SCAN", "program": "dft", "energy_above_hull_meV_per_atom": 21, "magnetic_order": "ferromagnetic", "kind_of_order_is_decided_in_this_method": false}, "notes_on_the_results": {"notes": ["The plasma frequency is 2.38 eV in the ab plane and 1.92 along c, with a root mean square of 2.24.", "The resistivity times λ is 18.3 × 10⁻¹⁶ Ω m² in the ab plane and 27.4 along c, with a harmonic mean of 20.6.", "The mean plasma frequency is 1.71 eV for the majority spin and 1.45 eV for the minority spin, which add in squares. In these sums the two spins have 0.44 and 0.18 states per eV and atom, with root-mean-square velocities of 1.63 and 2.18 × 10⁵ m/s. With one relaxation time, the current's spin polarisation is 16%, in favour of the majority spin.", "The remaining notes are on the crystal's structure and ground state.", "The magnetic order is undecided, since the lowest states are too close to rank with confidence."]}, "run_times": {"this_property": ["r²SCAN single point with band energies, 9 runs (12 atoms, 784 k-points, spin-polarised): from 16 s (bands at 72 k-points) to 43 s (bands at 320 k-points) on 16 vCPUs (AMD EPYC), summing to 4.5 min.", "BoltzTraP2, band interpolation and Boltzmann transport, 4 runs (12 atoms, 25 bands): from 7 s (72 irreducible k-points) to 17 s (980 irreducible k-points) on 4 vCPUs (AMD EPYC), summing to 42 s.", "Together these used 74 vCPU-minutes."]}}